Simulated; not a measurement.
{"formula": "Ni3S2", "space_group": "R32", "property": "electric field gradients and quadrupole couplings", "method": {"name": "r²SCAN", "program": "our DFT code", "known_error": "In our tests on 74 crystals, 83 quadrupole couplings of various elements lay typically 10% from the measured ones, and within 25% four times in five, though small ones can be far off."}, "notes": ["The gradients are for atoms at rest. Vzz is the tensor's principal value of largest size. A coupling is the size of eQVzz/h, for the isotope's tabulated quadrupole moment Q (Stone, IAEA, INDC(NDS)-0833, 2021).", "The gradient at Ni is less sure than the known error says. In our repeats of gradients over 0.3 × 10²¹ V/m² that passed our other checks, our DFT code's and VASP's sizes differed by over a quarter at 17 of 48 sites of Ni and 12 of 44 of Ir, against 4% of all others."], "caution": "Some of these results are doubtful; see the notes after them.", "values": {"sites": {"Ni": {"Vzz_1e21_V_per_m2": -2.19, "asymmetry": 0.87, "isotope": "61Ni", "quadrupole_coupling_size_MHz": 8.57, "highest_NQR_line_MHz": 4.79}, "S": {"Vzz_1e21_V_per_m2": 0.99, "asymmetry": 0.0, "Vzz_axis": "along c", "isotope": "33S", "quadrupole_coupling_size_MHz": 1.67, "highest_NQR_line_MHz": 0.833}}}, "structure": {"cell": {"a": 5.676, "c": 7.059}, "sites": [["Ni", "9d", 0.7449, 0, 0], ["S", "6c", 0, 0, 0.2455]], "relaxed_in": "r²SCAN", "starting_structure": "a measured one from the Crystallography Open Database"}, "ground_state": {"method": "r²SCAN", "program": "our DFT code", "energy_above_hull_meV_per_atom": 0, "magnetic_order": "none"}, "notes_on_the_results": {"notes": ["By Löwdin's projections, S's p orbital along the axis of Vzz holds 1.53 electrons, and the two across it 1.55 each on average. These counts move charge from anions to cations, so they compare only between sites with like neighbours, and to about 0.03 electron. So small an imbalance says little about the gradient.", "At Ni, a coarser mesh of k-points may change the gradient by up to a quarter, or by 0.04 × 10²¹ V/m² where it is small.", "Where the asymmetry is near 1, Vzz's sign and axis say little."]}, "run_times": {"this_property": ["Our DFT code, r²SCAN single point with electric field gradients (5 atoms, 6,912 k-points): 21 s on 16 vCPUs (Intel Xeon).", "Our DFT code, r²SCAN single point with electric field gradients (5 atoms, 2,916 k-points): 11 s on 4 vCPUs (AMD EPYC).", "Our DFT code, r²SCAN single point (5 atoms, 1,372 k-points): 7 s on 4 vCPUs (AMD EPYC).", "Together these used 6.8 vCPU-minutes."]}}